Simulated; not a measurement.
{"formula": "BaSnSi3O9", "space_group": "P-6c2", "property": "point defect", "of": {"defect": "K on Ba's site"}, "method": {"name": "HSE06 supercell at one k-point, with the atoms held where r²SCAN left them after a search in PBEsol, and corrected for its size", "program": "VASP 6.6.1, with our DFT code for the band gap and the permittivities, and pydefect 0.10.1 for the correction", "known_error": "Only two deep acceptors' levels were checked, which were 0.06 and 0.13 eV deeper than measured; it binds localised holes less deeply than our study in r²SCAN, by up to 2 eV in the widest gaps."}, "notes": ["Charges from +1 to −1 were calculated, in a supercell of 84 atoms whose images lie 9.9 Å apart. There, at one mean-value k-point, away from Γ, VASP relaxed eight defect structures with PBEsol, and then, with r²SCAN, the best at each charge that the defect held. A relaxation stops, often at its first step in the second functional, once it is predicted to gain under 4 meV more in the first or 8 meV in the second, and that gain is counted. One that runs out of steps may have up to 50 meV left. The size correction (after Kumagai and Oba) uses a static permittivity of 7.2 to 8.1 by axis.", "Only the nearest neighbours are listed, so longer bonds may be left out.", "The remaining notes are on the crystal's structure and ground state.", "The gap in r²SCAN is typically 20 to 30% too narrow, by our tests."], "caution": "Some of these results are doubtful; see the notes after them.", "structure": {"cell": {"a": 6.753, "c": 9.888}, "sites": [["Ba", "2a", 0, 0, 0], ["Sn", "2c", "1/3", "2/3", 0], ["Si", "6k", 0.4479, 0.0503, 0.25], ["O", "6k", 0.4173, 0.2774, 0.25], ["O", "12l", 0.0873, 0.41, 0.1144]], "relaxed_in": "r²SCAN", "starting_structure": "a measured one from the Crystallography Open Database"}, "values": {"host_band_gap_eV": 5.8, "stable_charges": [0, -1], "further_charges_may_be_stable": true, "transition_levels": [{"charges": "0/-1", "above_valence_band_eV": null, "below_conduction_band_eV": null}]}, "ground_state": {"method": "r²SCAN", "program": "our DFT code", "energy_above_hull_meV_per_atom": 0, "magnetic_order": "none"}, "notes_on_the_results": {"notes": ["VASP then ran HSE06 on two of the defect's structures and on the perfect cell, with the atoms held. Those are the states that were stable in r²SCAN or might become so, and the hybrid hasn't tested any other charge. The valence-band top is the perfect cell's highest level, moved by r²SCAN's step from its k-point to the true top, and the gap of 5.8 eV is HSE06's by our DFT code. These values leave out spin–orbit coupling, which hardly changes the ground state's gap.", "As the Fermi level rises through the gap, the defect's charge goes from 0 to −1. (0/−1) isn't settled: at a charge of 0, the study in r²SCAN, with self-interaction taken out, traps its hole, and the hybrid binds it less than that study does, and by under 0.6 eV if at all, on a structure from that study. It isn't known whether the defect can turn positive.", "Counting from the valence-band top, the study from r²SCAN's energies, in the same gap, has (0/−1) at 1.38 eV. That study's energy at a charge of 0 isn't plain r²SCAN's, whose self-interaction tends to spread a carrier. The trapped hole's energy is taken from its orbital, as calculated in the same structure without that carrier.", "At a charge of −1, it has 6 O at 2.81 Å, where Ba had 6 O at 2.77 Å.", "With self-interaction taken out, the study in r²SCAN traps a hole 1.38 eV from the valence-band top, at a charge of 0. Methods can differ by half an eV or more on such a carrier, even on one structure.", "These further numbers aren't settled. A state at a charge of 0 isn't counted, since a carrier is bound less than in r²SCAN with its self-interaction taken out. If it is counted, then by HSE06's own states, at 0 and −1, (0/−1) lies 0.49 eV above the valence-band top.", "No starting structure put a second hole into the first one's distortion, so a state with two may lie lower than any here, which would deepen its level or add one.", "HSE06 often makes so wide a gap too narrow, by a few tenths of an eV or, in the widest, by over 2 eV, so levels may lie further from one edge or both than is given, and one just inside the true gap may be missed."]}, "run_times": {"this_property": ["Our DFT code, r²SCAN single point (28 atoms, 48 k-points): 6 s on 16 vCPUs (AMD EPYC).", "Our DFT code, HSE06 single point with band energies (28 atoms, 18 k-points, bands at 1 k-point): 85 s on 16 vCPUs (AMD EPYC).", "Our DFT code, r²SCAN single point with band energies (28 atoms, 75 k-points, bands at 4 k-points): 21 s on 4 vCPUs (AMD EPYC).", "Our DFT code, r²SCAN DFPT Γ-point phonons, permittivity and Born charges with their ground state (28 atoms, 48 k-points, further k-points of its own for the field's response): 3.0 min on 4 vCPUs (AMD EPYC 9R45).", "pydefect, finite-size charge corrections, 13 runs: 2 to 4 s each on 4 vCPUs, summing to 35 s.", "Its runs, timed or not, include those on the perfect crystal, and the semilocal search for the defect's structures."]}}